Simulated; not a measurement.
{"formula": "Mg2AtBr3", "space_group": "P-3m1", "property": "spin–orbit splittings at the band edges", "method": {"name": "r²SCAN with spin–orbit coupling", "program": "dft", "known_error": "In our tests on 11 semiconductors with no atom heavier than tellurium, r²SCAN's split-off energies were typically 5% under the measured ones (in Carrier and Wei, arXiv:cond-mat/0403409), while its gaps are usually too narrow, and its spin splittings have had only one test against measurement (Sakano et al., arXiv:1205.3005)."}, "notes": ["The bands, and so the gap, were made self-consistent with spin–orbit coupling, with no atom moved.", "The crystal has an inversion, which with time reversal keeps every level twofold, so no band's spins are split.", "The remaining notes are on the crystal's structure and ground state.", "Nearly all the compounds of At from which the hull is built are copies of like elements' compounds, so a missing competing phase is likelier than usual.", "Spin–orbit coupling, left out unless a result names it, is strong in At. In our r²SCAN tests it raised four astatides' formation energies by 0.2 eV per At atom, lowered KAtF₄'s by as much, and narrowed the astatides' gaps by up to 0.9 eV.", "The gap of a halide in r²SCAN+rVV10 is typically 25 to 35% too narrow, by our tests.", "With spin–orbit coupling a gap in r²SCAN+rVV10 is usually too narrow, so it needn't be nearer the real one than the gap without."], "structure": {"cell": {"a": 7.868, "c": 6.655}, "sites": [["Mg", "1a", 0, 0, 0], ["Mg", "3e", 0.5, 0, 0], ["At", "2d", "1/3", "2/3", 0.2856], ["Br", "6i", 0.1669, 0.8331, 0.7818]], "relaxed_in": "r²SCAN+rVV10", "starting_structure": "a guess, made by putting other elements into another crystal's structure, with its cell estimated from like compounds, by learned potentials and a fit to DFT's volumes"}, "values": {"r²SCAN_gap_without_the_coupling_eV": 4.28, "r²SCAN_gap_with_the_coupling_eV": 3.63, "valence_top_at": "A", "conduction_bottom_at": "Γ", "valence_spin_splitting_meV": 0, "valence_spin_splitting_coefficient_α_eV_Å": 0, "conduction_spin_splitting_meV": 0, "conduction_spin_splitting_coefficient_α_eV_Å": 0}, "ground_state": {"method": "r²SCAN+rVV10", "program": "dft", "energy_above_hull_meV_per_atom": 19, "magnetic_order": "none"}, "notes_on_the_results": {"notes": ["Without the coupling, neither edge is a threefold level that lies clear of the other bands, so no split-off energy is given."]}, "run_times": {"this_property": ["r²SCAN single point, 2 runs (12 atoms): 13 s (36 k-points) and 33 s (150 k-points) on 4 vCPUs (Intel Xeon).", "r²SCAN single point with band energies (12 atoms, 36 k-points, bands at 51 k-points): 9 s on 16 vCPUs (Intel Xeon).", "r²SCAN single point with band energies, 3 runs (12 atoms, 36 k-points): from 18 s (bands at 16 k-points) to 19 s (bands at 12 k-points) on 4 vCPUs (Intel Xeon), summing to 56 s.", "r²SCAN+SOC single point with band energies (12 atoms, 36 k-points, with a search for the band edges over many further k-points): 3.3 min on 16 vCPUs (Intel Xeon).", "Together these used 62 vCPU-minutes."]}}